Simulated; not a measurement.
{"fragment": "cyclo[C(CH2CH3)CH2CH2CH2CH2CH]", "formula": "C8H14", "face": "Mo(321)", "about": "Part of a network of reactions for the thermal atomic layer deposition of Mo on itself. The slab was cut from the crystal at rev-vdW-DF2's lattice (a = 3.149 Å), and is 8.2 Å thick, with its lowest 45% of atoms held. It has narrow (110) terraces, between close-packed steps. In rev-vdW-DF2's tests of this slab with Cl, CO and an adatom, a finer k-mesh than the energies' moved an energy of adsorption by up to 0.02 eV (0.9%), a wider cell (where the site was the same) by 0.010 eV (0.5%), and more held layers by 0.007 eV (0.4%), where the percentages are of those energies' mean size.", "method": "Plane-wave PAW DFT. rev-vdW-DF2 made the structures and vibrations, from starts that learned potentials proposed, and r²SCAN+rVV10, optB88-vdW and RPBE are single points on those structures. optB88-vdW is close kin to rev-vdW-DF2, so their agreement shows little, and RPBE has no dispersion, so it binds large fragments too weakly. A star marks what is adsorbed. Each fragment is alone in its cell on a clean face, where a film that grows is crowded and rough. Energies are electronic, with no zero-point energy unless they say so. The slab is Mo66, with its lowest 30 atoms held, in a cell of 1.11 nm² by 25 Å, with a dipole correction. Its k-mesh is 2×2 shifted for structures and 3×3 for energies, which are extrapolated from a Gaussian smearing of 0.2 eV. Each energy had a search for lower electronic states. rev-vdW-DF2's also tested for a magnet, and the other methods have spin only where it found one. Free molecules and solids were relaxed in rev-vdW-DF2 too, in cells and meshes of their own, and each method has one cutoff for them and the slab. Atoms count as bonded within 1.22 times the sum of their covalent radii plus 0.1 Å, and hollows of different stacking aren't told apart. Wavenumbers are with the slab held still, so by the reduced mass the stretch of a bond to one of its atoms is too low, by up to about half where that atom is much the lighter.", "search": "The learned potential PET-MAD relaxed 112 starts, which were made by docking it at random sites. It then tried 96 changes to the lowest. Another learned potential relaxed 144 more starts. DFT relaxed 5 of the proposed structures.", "known_errors": ["Against 9 binding energies of H, O and small molecules on Ru, Rh and Ir, derived from measurements, the mean absolute error was 0.33 eV (29% of the mean size) in rev-vdW-DF2, 0.49 (43%) in r²SCAN+rVV10, 0.33 (29%) in optB88-vdW and 0.29 (25%) in RPBE. In rev-vdW-DF2, all of them were too strong. RPBE's error is mostly that of NH₃ and two alkanes, which it binds too weakly or not at all. In rev-vdW-DF2, 7 differences between them of over 0.2 eV (0.61 on average) were 25% off, and 100% had the right sign. So rev-vdW-DF2 missed our pass mark (0.2 eV and 25%, with differences under 50% off and 85% right in sign). Trends between faces are barely tested. No measured case had a halogen, a precursor or a large ligand, or was on Mo or a compound.", "A random 75 early fragments were searched again, about three times as hard and from another seed. In rev-vdW-DF2 that found a state over 0.1 eV lower (3% of a mean formation energy) in 6 of them, by at most 0.8 eV. The larger ones among them had had about 50 to 65 starts on PET-MAD, where later ones have 112."], "adsorption_energy_eV": {"reaction": "cyclo[C(CH2CH3)CH2CH2CH2CH2CH](g) → cyclo[C(CH2CH3)CH2CH2CH2CH2CH]*", "rev-vdW-DF2": -1.92, "r²SCAN+rVV10": -2.28, "optB88-vdW": -1.91, "RPBE": -0.35, "range": "1.93 eV, 120% of their mean size (0.37 eV without RPBE)", "signs": "agree"}, "formation_energy_eV": {"reaction": "8 CH4(g) → cyclo[C(CH2CH3)CH2CH2CH2CH2CH]* + 9 H2(g)", "rev-vdW-DF2": 4.41, "r²SCAN+rVV10": 4.91, "optB88-vdW": 4.42, "RPBE": 7.15, "range": "2.74 eV, 52% of their mean size (0.50 eV without RPBE)", "signs": "agree"}, "desorption": {"about": "Whole, by detailed balance with an ideal gas, assuming that every collision sticks with no barrier, on 15 sites a nm². It may react sooner. The adsorbate's atoms vibrate harmonically on a rigid slab, with imaginary modes and those under 50 cm⁻¹ raised to that, which understates the entropy of what is loosely bound.", "°C": [200, 300, 400], "rev-vdW-DF2_zero_point_change_on_adsorbing_eV": -0.07, "free_energy_of_adsorption_at_10_Pa_eV": {"rev-vdW-DF2": [-0.56, -0.27, 0.02], "r²SCAN+rVV10": [-0.92, -0.63, -0.34], "optB88-vdW": [-0.55, -0.25, 0.04]}, "log10_rate_constant_per_s": {"rev-vdW-DF2": [-2.1, 1.5, 4.0], "r²SCAN+rVV10": [-5.9, -1.7, 1.3], "optB88-vdW": [-1.9, 1.6, 4.1], "range": [4.0, 3.3, 2.8]}, "unbound_at_this_structure_or_too_weakly_bound_for_a_rate_in": ["RPBE"]}, "in_rev-vdW-DF2": {"bonded": "C to 1 Mo (×2); C to 2 Mo; H to 1 Mo", "bonds_to_the_slab_Å": {"C8–Mo(s)": [2.19], "C9–Mo(s)": [2.34, 2.34], "C11–Mo(s)": [2.54], "H13–Mo(s)": [2.02]}, "own_bonds_Å": {"C1–C5": 1.53, "C5–C8": 1.52, "C8–C9": 1.5, "C9–C11": 1.53, "C11–H13": 1.17, "C11–C14": 1.53, "C14–C17": 1.52, "C8–C20": 1.53, "C17–C20": 1.53}, "bader_charge_e": -0.62, "bader_charges_e": {"C1": -0.04, "C5": 0.06, "C8": -0.22, "C9": -0.34, "C11": -0.03, "C14": 0.04, "C17": 0.05, "C20": 0.03}, "work_function_eV": {"clean": 4.45, "with_it": 3.64}, "d_band_centre_of_the_bonded_atoms_when_clean_eV": -0.15, "largest_move_of_a_slab_atom_Å": 0.14, "wavenumbers_cm-1": "45 62 98 115 125 150 190 231 249 299 334 360 416 419 466 532 632 692 765 771 824 852 858 900 923 963 991 1013 1019 1035 1071 1092 1128 1144 1175 1216 1231 1252 1284 1288 1296 1298 1301 1318 1332 1403 1417 1420 1422 1431 1476 1523 2241 2679 2837 2861 2868 2890 2906 2924 2949 2955 2956 2960 2966 2987", "poses_and_their_eV_above_it_on_the_structures_mesh": [["C to 1 Mo (×2); C to 2 Mo; H to 1 Mo", 0.0], ["C to 1 Mo (×2); C to 2 Mo; H to 1 Mo", 0.04], ["C to 1 Mo (×2); C to 2 Mo; H to 1 Mo", 0.09], ["C to 1 Mo (×2); H to 1 Mo (×2); C to 2 Mo (×2)", 0.13], ["C to 1 Mo (×2); H to 1 Mo (×2); C to 2 Mo; C to 3 Mo", 0.29]], "structure_Å": "C1 0.00 0.00 2.82; H2 0.24 -0.70 3.63; H3 0.95 0.50 2.55; H4 -0.36 -0.66 1.98; C5 -1.10 1.00 3.17; H6 -0.96 1.34 4.22; H7 -2.08 0.50 3.13; C8 -1.10 2.22 2.26; C9 -2.43 2.88 2.04; H10 -3.25 2.24 2.38; C11 -2.66 4.33 2.47; H12 -3.32 4.32 3.36; H13 -3.31 4.97 1.75; C14 -1.41 5.17 2.74; H15 -1.69 6.06 3.32; H16 -0.99 5.53 1.78; C17 -0.33 4.34 3.44; H18 0.55 4.97 3.65; H19 -0.71 3.96 4.41; C20 0.07 3.18 2.53; H21 0.46 3.61 1.59; H22 0.91 2.61 2.96; Mo(s) -1.48 1.94 0.12; Mo(s) -3.39 3.79 0.11"}, "run_times": ["a search for a fragment's poses with the learned potential PET-MAD (88 atoms): 527 s on 16 vCPUs (AMD EPYC).", "relaxations with a learned potential, and not DFT (88 atoms): 36 s on one shared H100.", "rev-vdW-DF2 relaxation of a slab, 6 runs (66 to 88 atoms): 29 to 772 s each on 16 vCPUs (AMD EPYC, Intel Xeon).", "rev-vdW-DF2 single point on a slab, with a search for lower electronic states, 3 runs (66 to 88 atoms): 16 to 799 s each on 16 vCPUs (AMD EPYC, Intel Xeon).", "r²SCAN+rVV10 single point on a slab, with a search for lower electronic states, 2 runs (66 to 88 atoms): 117 to 269 s each on 16 vCPUs (AMD EPYC, Intel Xeon).", "optB88-vdW single point on a slab, with a search for lower electronic states, 2 runs (66 to 88 atoms): 36 to 54 s each on 16 vCPUs (AMD EPYC).", "RPBE single point on a slab, with a search for lower electronic states, 2 runs (66 to 88 atoms): 34 to 80 s each on 16 vCPUs (AMD EPYC).", "rev-vdW-DF2 force constants of an adsorbate by finite differences in the DFT code, 4 runs (88 atoms): 567 to 1,650 s each on 16 vCPUs (AMD EPYC, Intel Xeon)."]}